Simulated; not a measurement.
{"formula": "BaC2", "space_group": "I4/mmm", "property": "spin–orbit splittings at the band edges", "method": {"name": "r²SCAN with spin–orbit coupling", "program": "dft", "known_error": "In our tests on 11 semiconductors with no atom heavier than tellurium, r²SCAN's split-off energies were typically 5% under the measured ones (in Carrier and Wei, arXiv:cond-mat/0403409), while its gaps are usually too narrow, and its spin splittings have had only one test against measurement (Sakano et al., arXiv:1205.3005)."}, "notes": ["The bands, and so the gap, were made self-consistent with spin–orbit coupling, with no atom moved.", "The crystal has an inversion, which with time reversal keeps every level twofold, so no band's spins are split.", "Coordinates of k are in the reciprocal axes of the conventional cell.", "The remaining notes are on the crystal's structure and ground state.", "A real form can lie above another if it is made at high pressure or temperature. DFT can also misrank two forms, as r²SCAN puts rutile above anatase, and hcp Co above bcc.", "The gap in r²SCAN is typically 20 to 30% too narrow, by our tests."], "values": {"r²SCAN_gap_without_the_coupling_eV": 1.94, "r²SCAN_gap_with_the_coupling_eV": 1.94, "valence_top_at": "near k = (0.28, 0.02, 0.6)", "conduction_bottom_at": "zone-boundary point k = (0.5, 0.5, 0)", "valence_spin_splitting_meV": 0, "valence_spin_splitting_coefficient_α_eV_Å": 0, "conduction_spin_splitting_meV": 0, "conduction_spin_splitting_coefficient_α_eV_Å": 0}, "structure": {"cell": {"a": 4.378, "c": 7.243}, "sites": [["Ba", "2a", 0, 0, 0], ["C", "4e", 0, 0, 0.4134]], "relaxed_in": "r²SCAN", "starting_structure": "a calculated one from the Materials Project"}, "ground_state": {"method": "r²SCAN", "program": "dft", "energy_above_hull_meV_per_atom": 51, "magnetic_order": "none"}, "notes_on_the_results": {"notes": ["Without the coupling, neither edge is a threefold level that lies clear of the other bands, so no split-off energy is given.", "The remaining notes are on the crystal's structure and ground state.", "Another structure of this formula, one from the Materials Project in space group C2/c, lies 6 meV per atom below the crystal."]}, "run_times": {"this_property": ["r²SCAN+SOC single point with band energies (3 atoms, 128 k-points, with a search for the band edges over many further k-points): 11 s on 4 vCPUs (AMD EPYC)."]}}